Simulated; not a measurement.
{"formula": "Fe(AsF3)2(AsF6)2", "space_group": "P2_1/c", "property": "infrared spectrum", "method": {"name": "r²SCAN+U+rVV10 (U = 2.5 eV on Fe), from the harmonic vibrations at Γ and the Born charges, with those charges from Berry phases, and with the electronic permittivity in HSE06", "program": "dft", "known_error": "In our tests of r²SCAN on 200 measured infrared and Raman lines of 41 crystals, half of the frequencies were within 1.6% and nine in ten within 7%, soft ones worst, but no intensity was compared with a measurement; none of those tests was on a magnet."}, "notes": ["In our tests HSE06's electronic permittivity was 5% below the measured one in MnO, and 7 to 25% below PBEsol+U's in four oxides.", "By symmetry, the optical modes are 30Ag + 30Bg, seen in Raman spectra alone; and 38Au + 37Bu, seen in infrared spectra alone.", "Only a few kinds of bond are examined in naming a mode's motion, so it may also stretch others.", "The lines are at their harmonic, transverse frequencies. Stability away from Γ wasn't calculated. Intensities are areas, averaged over directions and for a mole of the formula as it's written. A relative one has the largest as 100, and is null where symmetry forbids the line. Brackets give the direction of the field that is absorbed. Only the main shares of the kinetic energy are given.", "The remaining notes are on the crystal's structure and ground state.", "In our tests on five chlorides and bromides, the gap in r²SCAN with a U was up to 1.5 eV too narrow. We have tested no fluoride, whose gap may be several eV too narrow.", "r²SCAN+U+rVV10 can choose the wrong magnetic order, or give one to a crystal that really has none."], "caution": "Some of these results are doubtful; see the notes after them.", "structure": {"cell": {"a": 7.181, "b": 12.197, "c": 9.791, "beta": 133.18}, "sites": [["Fe", "2a", 0, 0, 0], ["As", "2b", 0.5, 0, 0], ["As", "2d", 0.5, 0, 0.5], ["As", "4e", 0.0916, 0.2064, 0.5298], ["F", "4e", 0.0496, 0.7515, 0.6902], ["F", "4e", 0.0353, 0.1593, 0.0791], ["F", "4e", 0.2086, 0.0424, 0.9334], ["F", "4e", 0.2133, 0.0452, 0.4257], ["F", "4e", 0.337, 0.5431, 0.7681], ["F", "4e", 0.3284, 0.5437, 0.2741], ["F", "4e", 0.393, 0.2446, 0.6326], ["F", "4e", 0.4508, 0.6261, 0.0467], ["F", "4e", 0.5264, 0.1273, 0.9399]], "relaxed_in": "r²SCAN+U+rVV10 (U = 2.5 eV on Fe)", "starting_structure": "a calculated one from the Materials Project"}, "values": {"infrared_active_lines": 75, "strongest_line_cm-1": 510, "its_intensity_km_per_mol": 578, "total_intensity_km_per_mol": 5069, "highest_polar_longitudinal_frequency_cm-1": 777, "lines": [{"frequency_cm-1": 30, "symmetry": "Au (∥ b)", "relative_intensity": 0, "raman_active": false, "kinetic_energy": "F 50%, As 37%", "motion": "shifts AsF₆ groups"}, {"frequency_cm-1": 35, "symmetry": "Au (∥ b)", "relative_intensity": 0, "raman_active": false, "kinetic_energy": "F 54%, As 35%", "motion": "shifts AsF₆ groups"}, {"frequency_cm-1": 47, "symmetry": "Ag", "relative_intensity": null, "raman_active": true, "kinetic_energy": "As 56%, F 44%", "motion": "shifts AsF₃ groups"}, {"frequency_cm-1": 47, "symmetry": "Au (∥ b)", "relative_intensity": 0, "raman_active": false, "kinetic_energy": "As 54%, F 44%", "motion": "shifts AsF₃ groups"}, {"frequency_cm-1": 50, "symmetry": "Bu (⊥ b)", "relative_intensity": 0, "raman_active": false, "kinetic_energy": "As 41%, F 40%, Fe 19%"}, {"frequency_cm-1": 50, "symmetry": "Au (∥ b)", "relative_intensity": 0, "raman_active": false, "kinetic_energy": "As 61%, F 37%", "motion": "shifts AsF₃ groups"}, {"frequency_cm-1": 51, "symmetry": "Ag", "relative_intensity": null, "raman_active": true, "kinetic_energy": "As 55%, F 45%", "motion": "shifts AsF₃ groups"}, {"frequency_cm-1": 51, "symmetry": "Bg", "relative_intensity": null, "raman_active": true, "kinetic_energy": "As 62%, F 38%", "motion": "shifts AsF₃ groups"}, {"frequency_cm-1": 55, "symmetry": "Bu (⊥ b)", "relative_intensity": 0, "raman_active": false, "kinetic_energy": "F 58%, As 41%", "motion": "shifts AsF₆ groups"}, {"frequency_cm-1": 56, "symmetry": "Bg", "relative_intensity": null, "raman_active": true, "kinetic_energy": "F 53%, As 47%", "motion": "shifts AsF₃ groups"}, {"frequency_cm-1": 61, "symmetry": "Bu (⊥ b)", "relative_intensity": 0, "raman_active": false, "kinetic_energy": "As 47%, F 40%"}, {"frequency_cm-1": 62, "symmetry": "Ag", "relative_intensity": null, "raman_active": true, "kinetic_energy": "F 88%", "motion": "turns AsF₆ groups"}, {"frequency_cm-1": 64, "symmetry": "Bg", "relative_intensity": null, "raman_active": true, "kinetic_energy": "F 87%", "motion": "turns AsF₆ groups"}, {"frequency_cm-1": 66, "symmetry": "Bu (⊥ b)", "relative_intensity": 2, "raman_active": false, "kinetic_energy": "As 49%, F 49%"}, {"frequency_cm-1": 69, "symmetry": "Au (∥ b)", "relative_intensity": 0, "raman_active": false, "kinetic_energy": "F 47%, As 42%", "motion": "shifts AsF₆ groups"}, {"frequency_cm-1": 70, "symmetry": "Bu (⊥ b)", "relative_intensity": 0, "raman_active": false, "kinetic_energy": "As 49%, F 47%"}, {"frequency_cm-1": 74, "symmetry": "Ag", "relative_intensity": null, "raman_active": true, "kinetic_energy": "F 90%", "motion": "turns AsF₆ groups"}, {"frequency_cm-1": 76, "symmetry": "Bg", "relative_intensity": null, "raman_active": true, "kinetic_energy": "F 89%", "motion": "turns AsF₆ groups"}, {"frequency_cm-1": 77, "symmetry": "Au (∥ b)", "relative_intensity": 4, "raman_active": false, "kinetic_energy": "As 44%, F 43%"}, {"frequency_cm-1": 79, "symmetry": "Bu (⊥ b)", "relative_intensity": 0, "raman_active": false, "kinetic_energy": "F 44%, As 41%, Fe 15%", "motion": "shifts AsF₆ groups"}, {"frequency_cm-1": 83, "symmetry": "Au (∥ b)", "relative_intensity": 0, "raman_active": false, "kinetic_energy": "F 49%, As 45%", "motion": "shifts AsF₆ groups"}, {"frequency_cm-1": 83, "symmetry": "Bg", "relative_intensity": null, "raman_active": true, "kinetic_energy": "F 92%", "motion": "turns AsF₆ groups"}, {"frequency_cm-1": 83, "symmetry": "Ag", "relative_intensity": null, "raman_active": true, "kinetic_energy": "F 99%", "motion": "turns AsF₆ groups"}, {"frequency_cm-1": 84, "symmetry": "Bu (⊥ b)", "relative_intensity": 3, "raman_active": false, "kinetic_energy": "F 54%, As 37%", "motion": "shifts AsF₆ groups"}, {"frequency_cm-1": 87, "symmetry": "Au (∥ b)", "relative_intensity": 4, "raman_active": false, "kinetic_energy": "F 56%, As 35%", "motion": "shifts AsF₆ groups"}, {"frequency_cm-1": 88, "symmetry": "Bg", "relative_intensity": null, "raman_active": true, "kinetic_energy": "F 96%", "motion": "turns AsF₆ groups"}, {"frequency_cm-1": 90, "symmetry": "Ag", "relative_intensity": null, "raman_active": true, "kinetic_energy": "F 96%", "motion": "turns AsF₆ groups"}, {"frequency_cm-1": 93, "symmetry": "Bg", "relative_intensity": null, "raman_active": true, "kinetic_energy": "F 93%", "motion": "turns AsF₃ groups"}, {"frequency_cm-1": 94, "symmetry": "Ag", "relative_intensity": null, "raman_active": true, "kinetic_energy": "F 89%"}, {"frequency_cm-1": 95, "symmetry": "Au (∥ b)", "relative_intensity": 0, "raman_active": false, "kinetic_energy": "F 90%", "motion": "turns AsF₃ groups"}, {"frequency_cm-1": 96, "symmetry": "Bu (⊥ b)", "relative_intensity": 0, "raman_active": false, "kinetic_energy": "F 81%, As 16%", "motion": "turns AsF₃ groups"}, {"frequency_cm-1": 106, "symmetry": "Ag", "relative_intensity": null, "raman_active": true, "kinetic_energy": "F 77%, As 23%"}, {"frequency_cm-1": 107, "symmetry": "Bg", "relative_intensity": null, "raman_active": true, "kinetic_energy": "F 77%, As 23%"}, {"frequency_cm-1": 112, "symmetry": "Bu (⊥ b)", "relative_intensity": 2, "raman_active": false, "kinetic_energy": "F 86%", "motion": "turns AsF₃ groups"}, {"frequency_cm-1": 116, "symmetry": "Ag", "relative_intensity": null, "raman_active": true, "kinetic_energy": "F 95%", "motion": "turns AsF₃ groups"}, {"frequency_cm-1": 118, "symmetry": "Bg", "relative_intensity": null, "raman_active": true, "kinetic_energy": "F 92%", "motion": "turns AsF₃ groups"}, {"frequency_cm-1": 120, "symmetry": "Au (∥ b)", "relative_intensity": 0, "raman_active": false, "kinetic_energy": "F 87%", "motion": "turns AsF₃ groups"}, {"frequency_cm-1": 123, "symmetry": "Bu (⊥ b)", "relative_intensity": 2, "raman_active": false, "kinetic_energy": "F 87%", "motion": "turns AsF₃ groups"}, {"frequency_cm-1": 129, "symmetry": "Au (∥ b)", "relative_intensity": 2, "raman_active": false, "kinetic_energy": "F 76%"}, {"frequency_cm-1": 129, "symmetry": "Ag", "relative_intensity": null, "raman_active": true, "kinetic_energy": "F 97%", "motion": "turns AsF₆ groups"}, {"frequency_cm-1": 131, "symmetry": "Bg", "relative_intensity": null, "raman_active": true, "kinetic_energy": "F 99%", "motion": "turns AsF₆ groups"}, {"frequency_cm-1": 159, "symmetry": "Bg", "relative_intensity": null, "raman_active": true, "kinetic_energy": "F 99%", "motion": "turns AsF₆ groups"}, {"frequency_cm-1": 165, "symmetry": "Ag", "relative_intensity": null, "raman_active": true, "kinetic_energy": "F 98%", "motion": "turns AsF₆ groups"}, {"frequency_cm-1": 188, "symmetry": "Au (∥ b)", "relative_intensity": 0, "raman_active": false, "kinetic_energy": "Fe 48%, F 47%"}, {"frequency_cm-1": 188, "symmetry": "Bu (⊥ b)", "relative_intensity": 14, "raman_active": false, "kinetic_energy": "Fe 49%, F 46%"}, {"frequency_cm-1": 192, "symmetry": "Bu (⊥ b)", "relative_intensity": 19, "raman_active": false, "kinetic_energy": "Fe 49%, F 45%"}, {"frequency_cm-1": 192, "symmetry": "Au (∥ b)", "relative_intensity": 0, "raman_active": false, "kinetic_energy": "Fe 49%, F 45%"}, {"frequency_cm-1": 206, "symmetry": "Ag", "relative_intensity": null, "raman_active": true, "kinetic_energy": "F 71%, As 29%", "motion": "turns AsF₃ groups"}, {"frequency_cm-1": 215, "symmetry": "Bg", "relative_intensity": null, "raman_active": true, "kinetic_energy": "F 78%, As 22%", "motion": "turns AsF₃ groups"}, {"frequency_cm-1": 219, "symmetry": "Au (∥ b)", "relative_intensity": 0, "raman_active": false, "kinetic_energy": "F 99%", "motion": "bends AsF₆ groups"}, {"frequency_cm-1": 220, "symmetry": "Bu (⊥ b)", "relative_intensity": 0, "raman_active": false, "kinetic_energy": "F 99%", "motion": "bends AsF₆ groups"}, {"frequency_cm-1": 226, "symmetry": "Au (∥ b)", "relative_intensity": 2, "raman_active": false, "kinetic_energy": "F 98%", "motion": "bends AsF₆ groups"}, {"frequency_cm-1": 229, "symmetry": "Bu (⊥ b)", "relative_intensity": 0, "raman_active": false, "kinetic_energy": "F 99%", "motion": "bends AsF₆ groups"}, {"frequency_cm-1": 241, "symmetry": "Bu (⊥ b)", "relative_intensity": 0, "raman_active": false, "kinetic_energy": "F 99%", "motion": "bends AsF₆ groups"}, {"frequency_cm-1": 241, "symmetry": "Au (∥ b)", "relative_intensity": 0, "raman_active": false, "kinetic_energy": "F 99%", "motion": "bends AsF₆ groups"}, {"frequency_cm-1": 244, "symmetry": "Bu (⊥ b)", "relative_intensity": 3, "raman_active": false, "kinetic_energy": "F 97%", "motion": "bends AsF₆ groups"}, {"frequency_cm-1": 248, "symmetry": "Au (∥ b)", "relative_intensity": 0, "raman_active": false, "kinetic_energy": "F 99%", "motion": "bends AsF₆ groups"}, {"frequency_cm-1": 258, "symmetry": "Bu (⊥ b)", "relative_intensity": 5, "raman_active": false, "kinetic_energy": "F 86%", "motion": "bends AsF₃ groups"}, {"frequency_cm-1": 259, "symmetry": "Au (∥ b)", "relative_intensity": 0, "raman_active": false, "kinetic_energy": "F 83%", "motion": "bends AsF₃ groups"}, {"frequency_cm-1": 263, "symmetry": "Ag", "relative_intensity": null, "raman_active": true, "kinetic_energy": "F 92%", "motion": "bends AsF₃ groups"}, {"frequency_cm-1": 265, "symmetry": "Bg", "relative_intensity": null, "raman_active": true, "kinetic_energy": "F 93%", "motion": "bends AsF₃ groups"}, {"frequency_cm-1": 269, "symmetry": "Au (∥ b)", "relative_intensity": 5, "raman_active": false, "kinetic_energy": "F 85%", "motion": "bends AsF₃ groups"}, {"frequency_cm-1": 271, "symmetry": "Bu (⊥ b)", "relative_intensity": 7, "raman_active": false, "kinetic_energy": "F 79%", "motion": "bends AsF₃ groups"}, {"frequency_cm-1": 276, "symmetry": "Bg", "relative_intensity": null, "raman_active": true, "kinetic_energy": "F 93%", "motion": "bends AsF₃ groups"}, {"frequency_cm-1": 279, "symmetry": "Ag", "relative_intensity": null, "raman_active": true, "kinetic_energy": "F 95%", "motion": "bends AsF₃ groups"}, {"frequency_cm-1": 293, "symmetry": "Au (∥ b)", "relative_intensity": 0, "raman_active": false, "kinetic_energy": "F 82%", "motion": "bends AsF₆ groups"}, {"frequency_cm-1": 293, "symmetry": "Bu (⊥ b)", "relative_intensity": 16, "raman_active": false, "kinetic_energy": "F 84%", "motion": "bends AsF₆ groups"}, {"frequency_cm-1": 296, "symmetry": "Au (∥ b)", "relative_intensity": 0, "raman_active": false, "kinetic_energy": "F 84%", "motion": "bends AsF₆ groups"}, {"frequency_cm-1": 297, "symmetry": "Bu (⊥ b)", "relative_intensity": 9, "raman_active": false, "kinetic_energy": "F 81%", "motion": "bends AsF₆ groups"}, {"frequency_cm-1": 310, "symmetry": "Au (∥ b)", "relative_intensity": 2, "raman_active": false, "kinetic_energy": "F 48%, Fe 29%, As 23%"}, {"frequency_cm-1": 315, "symmetry": "Bu (⊥ b)", "relative_intensity": 6, "raman_active": false, "kinetic_energy": "F 51%, Fe 26%, As 23%"}, {"frequency_cm-1": 323, "symmetry": "Ag", "relative_intensity": null, "raman_active": true, "kinetic_energy": "F 89%"}, {"frequency_cm-1": 331, "symmetry": "Bg", "relative_intensity": null, "raman_active": true, "kinetic_energy": "F 97%", "motion": "bends AsF₆ groups"}, {"frequency_cm-1": 340, "symmetry": "Bu (⊥ b)", "relative_intensity": 19, "raman_active": false, "kinetic_energy": "F 78%", "motion": "bends AsF₃ groups"}, {"frequency_cm-1": 340, "symmetry": "Au (∥ b)", "relative_intensity": 23, "raman_active": false, "kinetic_energy": "F 80%", "motion": "bends AsF₃ groups"}, {"frequency_cm-1": 340, "symmetry": "Ag", "relative_intensity": null, "raman_active": true, "kinetic_energy": "F 94%", "motion": "bends AsF₆ groups"}, {"frequency_cm-1": 341, "symmetry": "Bg", "relative_intensity": null, "raman_active": true, "kinetic_energy": "F 94%"}, {"frequency_cm-1": 347, "symmetry": "Ag", "relative_intensity": null, "raman_active": true, "kinetic_energy": "F 98%", "motion": "bends AsF₆ groups"}, {"frequency_cm-1": 350, "symmetry": "Bg", "relative_intensity": null, "raman_active": true, "kinetic_energy": "F 96%", "motion": "bends AsF₆ groups"}, {"frequency_cm-1": 363, "symmetry": "Ag", "relative_intensity": null, "raman_active": true, "kinetic_energy": "F 99%", "motion": "bends AsF₆ groups"}, {"frequency_cm-1": 366, "symmetry": "Bg", "relative_intensity": null, "raman_active": true, "kinetic_energy": "F 99%", "motion": "bends AsF₆ groups"}, {"frequency_cm-1": 366, "symmetry": "Au (∥ b)", "relative_intensity": 10, "raman_active": false, "kinetic_energy": "F 66%, As 32%", "motion": "bends AsF₆ groups"}, {"frequency_cm-1": 368, "symmetry": "Bu (⊥ b)", "relative_intensity": 20, "raman_active": false, "kinetic_energy": "F 69%, As 30%", "motion": "bends AsF₆ groups"}, {"frequency_cm-1": 369, "symmetry": "Ag", "relative_intensity": null, "raman_active": true, "kinetic_energy": "F 100%", "motion": "bends AsF₆ groups"}, {"frequency_cm-1": 370, "symmetry": "Bg", "relative_intensity": null, "raman_active": true, "kinetic_energy": "F 99%", "motion": "bends AsF₆ groups"}, {"frequency_cm-1": 373, "symmetry": "Au (∥ b)", "relative_intensity": 10, "raman_active": false, "kinetic_energy": "F 71%, As 28%", "motion": "bends AsF₆ groups"}, {"frequency_cm-1": 376, "symmetry": "Ag", "relative_intensity": null, "raman_active": true, "kinetic_energy": "F 100%", "motion": "bends AsF₆ groups"}, {"frequency_cm-1": 376, "symmetry": "Bg", "relative_intensity": null, "raman_active": true, "kinetic_energy": "F 100%", "motion": "bends AsF₆ groups"}, {"frequency_cm-1": 377, "symmetry": "Bu (⊥ b)", "relative_intensity": 30, "raman_active": false, "kinetic_energy": "F 65%, As 33%", "motion": "bends AsF₆ groups"}, {"frequency_cm-1": 380, "symmetry": "Ag", "relative_intensity": null, "raman_active": true, "kinetic_energy": "F 100%", "motion": "bends AsF₆ groups"}, {"frequency_cm-1": 381, "symmetry": "Bg", "relative_intensity": null, "raman_active": true, "kinetic_energy": "F 100%", "motion": "bends AsF₆ groups"}, {"frequency_cm-1": 383, "symmetry": "Au (∥ b)", "relative_intensity": 6, "raman_active": false, "kinetic_energy": "F 70%, As 29%", "motion": "bends AsF₆ groups"}, {"frequency_cm-1": 384, "symmetry": "Bu (⊥ b)", "relative_intensity": 12, "raman_active": false, "kinetic_energy": "F 73%, As 27%", "motion": "bends AsF₆ groups"}, {"frequency_cm-1": 386, "symmetry": "Au (∥ b)", "relative_intensity": 2, "raman_active": false, "kinetic_energy": "F 70%, As 29%", "motion": "bends AsF₆ groups"}, {"frequency_cm-1": 388, "symmetry": "Bu (⊥ b)", "relative_intensity": 3, "raman_active": false, "kinetic_energy": "F 68%, As 28%", "motion": "bends AsF₆ groups"}, {"frequency_cm-1": 426, "symmetry": "Au (∥ b)", "relative_intensity": 15, "raman_active": false, "kinetic_energy": "F 58%, As 29%", "motion": "bends AsF₆ groups"}, {"frequency_cm-1": 428, "symmetry": "Bu (⊥ b)", "relative_intensity": 6, "raman_active": false, "kinetic_energy": "F 57%, As 30%", "motion": "bends AsF₆ groups"}, {"frequency_cm-1": 430, "symmetry": "Au (∥ b)", "relative_intensity": 8, "raman_active": false, "kinetic_energy": "F 57%, As 30%", "motion": "bends AsF₆ groups"}, {"frequency_cm-1": 436, "symmetry": "Ag", "relative_intensity": null, "raman_active": true, "kinetic_energy": "F 89%", "motion": "stretches As–F antisymmetrically"}, {"frequency_cm-1": 437, "symmetry": "Bu (⊥ b)", "relative_intensity": 9, "raman_active": false, "kinetic_energy": "F 64%, As 25%", "motion": "bends AsF₆ groups"}, {"frequency_cm-1": 482, "symmetry": "Bg", "relative_intensity": null, "raman_active": true, "kinetic_energy": "F 87%", "motion": "stretches As–F antisymmetrically"}, {"frequency_cm-1": 506, "symmetry": "Bu (⊥ b)", "relative_intensity": 32, "raman_active": false, "kinetic_energy": "F 85%", "motion": "stretches As–F antisymmetrically"}, {"frequency_cm-1": 510, "symmetry": "Au (∥ b)", "relative_intensity": 100, "raman_active": false, "kinetic_energy": "F 85%, As 15%", "motion": "stretches As–F antisymmetrically"}, {"frequency_cm-1": 523, "symmetry": "Ag", "relative_intensity": null, "raman_active": true, "kinetic_energy": "F 100%", "motion": "stretches As–F antisymmetrically"}, {"frequency_cm-1": 531, "symmetry": "Bg", "relative_intensity": null, "raman_active": true, "kinetic_energy": "F 97%", "motion": "stretches As–F antisymmetrically"}, {"frequency_cm-1": 576, "symmetry": "Bg", "relative_intensity": null, "raman_active": true, "kinetic_energy": "F 99%", "motion": "stretches As–F antisymmetrically"}, {"frequency_cm-1": 581, "symmetry": "Ag", "relative_intensity": null, "raman_active": true, "kinetic_energy": "F 98%", "motion": "stretches As–F antisymmetrically"}, {"frequency_cm-1": 585, "symmetry": "Au (∥ b)", "relative_intensity": 4, "raman_active": false, "kinetic_energy": "F 80%, As 20%", "motion": "stretches As–F antisymmetrically"}, {"frequency_cm-1": 586, "symmetry": "Bu (⊥ b)", "relative_intensity": 81, "raman_active": false, "kinetic_energy": "F 79%, As 21%", "motion": "stretches As–F antisymmetrically"}, {"frequency_cm-1": 591, "symmetry": "Ag", "relative_intensity": null, "raman_active": true, "kinetic_energy": "F 98%", "motion": "stretches As–F antisymmetrically"}, {"frequency_cm-1": 599, "symmetry": "Ag", "relative_intensity": null, "raman_active": true, "kinetic_energy": "F 99%", "motion": "stretches As–F antisymmetrically"}, {"frequency_cm-1": 599, "symmetry": "Bg", "relative_intensity": null, "raman_active": true, "kinetic_energy": "F 100%", "motion": "stretches As–F antisymmetrically"}, {"frequency_cm-1": 602, "symmetry": "Bg", "relative_intensity": null, "raman_active": true, "kinetic_energy": "F 96%", "motion": "stretches As–F antisymmetrically"}, {"frequency_cm-1": 605, "symmetry": "Au (∥ b)", "relative_intensity": 1, "raman_active": false, "kinetic_energy": "F 78%, As 22%", "motion": "stretches As–F antisymmetrically"}, {"frequency_cm-1": 606, "symmetry": "Bu (⊥ b)", "relative_intensity": 79, "raman_active": false, "kinetic_energy": "F 77%, As 23%", "motion": "stretches As–F antisymmetrically"}, {"frequency_cm-1": 674, "symmetry": "Bu (⊥ b)", "relative_intensity": 81, "raman_active": false, "kinetic_energy": "F 79%, As 21%", "motion": "stretches As–F antisymmetrically"}, {"frequency_cm-1": 675, "symmetry": "Ag", "relative_intensity": null, "raman_active": true, "kinetic_energy": "F 79%, As 21%", "motion": "stretches As–F antisymmetrically"}, {"frequency_cm-1": 679, "symmetry": "Ag", "relative_intensity": null, "raman_active": true, "kinetic_energy": "F 100%", "motion": "stretches As–F symmetrically"}, {"frequency_cm-1": 679, "symmetry": "Bg", "relative_intensity": null, "raman_active": true, "kinetic_energy": "F 99%", "motion": "stretches As–F symmetrically"}, {"frequency_cm-1": 680, "symmetry": "Bu (⊥ b)", "relative_intensity": 39, "raman_active": false, "kinetic_energy": "F 70%, As 30%", "motion": "stretches As–F antisymmetrically"}, {"frequency_cm-1": 681, "symmetry": "Au (∥ b)", "relative_intensity": 4, "raman_active": false, "kinetic_energy": "F 70%, As 30%", "motion": "stretches As–F antisymmetrically"}, {"frequency_cm-1": 681, "symmetry": "Bg", "relative_intensity": null, "raman_active": true, "kinetic_energy": "F 100%", "motion": "stretches As–F symmetrically"}, {"frequency_cm-1": 681, "symmetry": "Ag", "relative_intensity": null, "raman_active": true, "kinetic_energy": "F 100%", "motion": "stretches As–F symmetrically"}, {"frequency_cm-1": 686, "symmetry": "Au (∥ b)", "relative_intensity": 0, "raman_active": false, "kinetic_energy": "F 78%, As 22%", "motion": "stretches As–F antisymmetrically"}, {"frequency_cm-1": 689, "symmetry": "Bg", "relative_intensity": null, "raman_active": true, "kinetic_energy": "F 79%, As 21%", "motion": "stretches As–F antisymmetrically"}, {"frequency_cm-1": 719, "symmetry": "Bu (⊥ b)", "relative_intensity": 48, "raman_active": false, "kinetic_energy": "F 71%, As 29%", "motion": "stretches As–F antisymmetrically"}, {"frequency_cm-1": 720, "symmetry": "Bu (⊥ b)", "relative_intensity": 21, "raman_active": false, "kinetic_energy": "F 79%, As 21%", "motion": "stretches As–F"}, {"frequency_cm-1": 721, "symmetry": "Au (∥ b)", "relative_intensity": 28, "raman_active": false, "kinetic_energy": "F 72%, As 28%", "motion": "stretches As–F antisymmetrically"}, {"frequency_cm-1": 722, "symmetry": "Ag", "relative_intensity": null, "raman_active": true, "kinetic_energy": "F 81%, As 19%", "motion": "stretches As–F"}, {"frequency_cm-1": 727, "symmetry": "Au (∥ b)", "relative_intensity": 21, "raman_active": false, "kinetic_energy": "F 76%, As 23%", "motion": "stretches As–F"}, {"frequency_cm-1": 734, "symmetry": "Bg", "relative_intensity": null, "raman_active": true, "kinetic_energy": "F 80%, As 20%", "motion": "stretches As–F"}, {"frequency_cm-1": 738, "symmetry": "Bu (⊥ b)", "relative_intensity": 2, "raman_active": false, "kinetic_energy": "F 69%, As 31%", "motion": "stretches As–F antisymmetrically"}, {"frequency_cm-1": 738, "symmetry": "Au (∥ b)", "relative_intensity": 24, "raman_active": false, "kinetic_energy": "F 71%, As 29%", "motion": "stretches As–F antisymmetrically"}, {"frequency_cm-1": 755, "symmetry": "Au (∥ b)", "relative_intensity": 14, "raman_active": false, "kinetic_energy": "F 69%, As 31%", "motion": "stretches As–F antisymmetrically"}, {"frequency_cm-1": 771, "symmetry": "Bu (⊥ b)", "relative_intensity": 8, "raman_active": false, "kinetic_energy": "F 67%, As 33%", "motion": "stretches As–F antisymmetrically"}]}, "ground_state": {"method": "r²SCAN+U+rVV10", "program": "dft", "energy_above_hull_meV_per_atom": 4, "magnetic_order": "ferromagnetic", "kind_of_order_is_decided_in_this_method": false}, "notes_on_the_results": {"notes": ["The second strongest line, at 674 cm⁻¹, is 81% as strong as the strongest, so a small error could make them change places.", "The Born charges, as means over directions and each element's atoms, are 2.38 for Fe, 3.38 for As and −0.88 for F. A line's dipole needn't follow from the mean Born charges, since their principal values run from 2.29 to 4.58 for As and from −2.28 to −0.37 for F.", "The remaining notes are on the crystal's structure and ground state.", "The magnetic order is undecided, since the lowest states are too close to rank with confidence. The spins lie 7.2 Å or more apart and hardly couple, so they would be paramagnetic at all but the lowest temperatures.", "The gap depends on the order: in r²SCAN+U+rVV10 and on the same k-points, another state, with opposed spins and no net moment, has a gap that is 0.07 eV wider."]}, "run_times": {"this_property": ["r²SCAN+U+rVV10 finite-difference Γ-point phonons with their ground state (46 atoms, 16 k-points, spin-polarised): 70 min on 16 vCPUs (Intel Xeon).", "r²SCAN+U+rVV10 single point with Berry-phase polarisation, 70 runs (46 atoms, 32 k-points, spin-polarised): 84 s to 4.6 min each on 16 vCPUs (Intel Xeon), summing to 3.2 h.", "HSE06 single point (46 atoms, 4 k-points, spin-polarised): 13 min on 16 vCPUs (Intel Xeon).", "HSE06 DFPT permittivity and Born charges with their ground state (46 atoms, 4 k-points, further k-points of its own for the field's response, spin-polarised): 30 min on 32 vCPUs (Intel Xeon).", "Together these used 90 vCPU-hours."]}}